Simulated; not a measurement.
{"formula": "K2MoBr4F2", "space_group": "Fmmm", "property": "refractive index and optical absorption", "method": {"name": "r²SCAN+U+rVV10 by independent particles, moved to HSE06's gap, without excitons, local fields, phonons or spin–orbit coupling", "program": "dft", "known_error": "We have no test on magnets, and in our tests on 54 other crystals with direct gaps over 1.2 eV, it missed the refractive index measured below the gap by 3% on average."}, "notes": ["In a magnet one shift for all transitions is crude, and those within an ion's own shell, which colour many such crystals, are missing.", "The onsets share the error of HSE06's gap. In our one test on a magnet of a 4d or 5d metal HSE06's gap was about 2 eV wider than the measured one, and in 44 magnetic insulators of 3d metals it missed by 0.7 eV on average.", "The remaining notes are on the crystal's structure and ground state.", "r²SCAN+U+rVV10 can choose the wrong magnetic order, or give one to a crystal that really has none."], "caution": "The crystal's structure or ground state is in some doubt; see the notes after the results.", "values": {"refractive_index_at_long_wavelengths": 1.87, "electronic_permittivity": 3.49, "refractive_index_at_589_nm": 1.94, "refractive_index_at_589_nm_by_polarisation": {"along a": 1.79, "along b": 2.06, "along c": 1.97}, "birefringence_at_long_wavelengths": 0.209, "birefringence_at_589_nm": 0.272, "abbe_number": null, "onset_of_direct_absorption_at_1_per_μm_eV": 2.84, "onset_above_band_gap_eV": 0.95, "onset_of_direct_absorption_at_10_per_μm_eV": 3.91, "direct_absorption_at_589_nm_per_μm": 0, "efficiency_of_an_ideal_solar_cell_0.5_μm_thick_by_direct_absorption_percent": 3.8}, "structure": {"cell": {"a": 8.658, "b": 10.259, "c": 10.691}, "sites": [["K", "8f", 0.25, 0.25, 0.25], ["Mo", "4a", 0, 0, 0], ["Br", "8h", 0, 0.2499, 0], ["Br", "8i", 0, 0, 0.243], ["F", "8g", 0.2207, 0, 0]], "relaxed_in": "r²SCAN+U+rVV10 (U = 2.7 eV on Mo)", "starting_structure": "a calculated one, made by putting other elements into a structure from the Materials Project or the Crystallography Open Database and relaxing it with the learned potential PET-OMat"}, "ground_state": {"method": "r²SCAN+U+rVV10", "program": "dft", "energy_above_hull_meV_per_atom": 27, "magnetic_order": "antiferromagnetic"}, "notes_on_the_results": {"notes": ["Every transition is moved up by 0.27 eV, which makes the least direct gap 1.89 eV, as in HSE06. That is also its band gap.", "The transition across r²SCAN+U+rVV10's least direct gap is forbidden or nearly so: its Kane energy 2|p|²/m is under 0.01 eV. The first transition at that point whose mean Kane energy is 1 eV or more lies 2.80 eV higher.", "Direct absorption that is under 1 per μm, but can still matter in a thick piece, begins at the least direct gap of 1.89 eV.", "Some polarisation reaches 1 per μm at 2.79 eV, and at 3.87 eV all of them do, a spread of 1.08 eV. By axis, it is first reached at 3.20 eV along a, 2.79 eV along b and 3.87 eV along c.", "Up to 9 eV, the mean ε₂, smoothed by 0.1 eV, has peaks of 0.60 at 3.4 eV, 3.3 at 5.2 eV, 2.9 at 5.9 eV and 2.1 at 7.0 eV.", "The mean index rises by 0.0709 from 656 to 486 nm, for an Abbe number of 13.3, which doesn't count, since the crystal absorbs at or near those wavelengths.", "Sunlight (AM1.5G) offers 17.3 mA/cm² above the band gap of 1.89 eV, of which a film 500 nm thick on a mirror, with no reflection at its front, absorbs 2.7. With only the radiative loss of a perfect absorber with that gap, a film's efficiency would be 3.8%.", "The remaining notes are on the crystal's structure and ground state.", "The gap in r²SCAN+U+rVV10 may be too narrow, but a U on Mo or W can also open a gap in a crystal that is really a metal."]}, "run_times": {"this_property": ["HSE06 single point with band energies, 2 runs (18 atoms, 16 k-points, bands at 3 k-points, spin-polarised): 27 to 43 s each on 16 vCPUs (Intel Xeon).", "PBEsol+U single point, 2 runs (18 atoms, 8 k-points, spin-polarised): 29 to 35 s each on 4 vCPUs (Intel Xeon).", "PBEsol+U search for the lowest filling of the orbitals (18 atoms, 8 k-points, spin-polarised, light settings): 8.6 min on 4 vCPUs (Intel Xeon).", "r²SCAN+U+rVV10 single point with independent-particle optics (18 atoms, 96 k-points, 48-point k-mesh for the optics, 170 bands, k·p interpolation between the k-points, spin-polarised): 1.7 min on 16 vCPUs (Intel Xeon).", "r²SCAN+U+rVV10 single point with independent-particle optics (18 atoms, 96 k-points, 1 k-point for the optics, 43 empty bands, spin-polarised): 51 s on 16 vCPUs (Intel Xeon).", "Together these used 98 vCPU-minutes."]}}